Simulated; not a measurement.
{"formula": "La2Pt4Al5", "space_group": "Fmmm", "property": "relaxed structure and formation energy", "method": {"name": "r²SCAN", "program": "our DFT code", "known_error": "On alloys and other crystals with few anions or none in our tests, it missed measured formation enthalpies by 0.05 eV per atom and volumes by 1.5% on average. Its competing phases and elements may have used any of our builds. Put on one zero, their energies agreed within 0.13 meV per atom in nine of ten, but about one magnetic run in fifty ended in another state."}, "notes": ["The values with spin–orbit coupling rest on a further run, with no atom moved. All the others leave it out. In our tests on six compounds, our DFT code and VASP differed by 0.01 eV per atom on average in the coupling's effect on the formation energy.", "The hull is built from a list of measured and predicted phases of these elements, in the same method. Most of those were relaxed by a learned potential and then loosely by DFT, which in a few left the potential's cell as it was.", "In our tests the cohesive energies of 22 transition metals missed by 0.4 eV per atom on average, and a compound carries its elements' errors in proportion.", "The states at the Fermi level are averaged over about 0.1 eV.", "A label such as Al1 counts that element's sites, in the structure's order.", "The formation energy is relative to double hcp La, fcc Pt and fcc Al.", "Our list of phases has no other structure of this formula, so none was compared."], "values": {"formation_energy_eV_per_atom": -1.08, "energy_above_hull_meV_per_atom": 84, "cohesive_energy_eV_per_atom": 5.49, "band_gap_eV": 0.0, "states_at_fermi_level_per_eV_per_atom": 0.34, "unenhanced_sommerfeld_coefficient_mJ_per_K2_per_mol_of_atoms": 0.79, "density_g_per_cm3": 9.28, "volume_Å3_per_atom": 19.42, "magnetic_order": "none", "formation_energy_with_spin_orbit_eV_per_atom": -1.061, "band_gap_with_spin_orbit_eV": 0.0, "states_at_fermi_level_with_spin_orbit_per_eV_per_atom": 0.35, "dimensions_of_bonding": 3, "is_polar": false, "nearest_neighbours_Å": {"Pt–Al": 2.5, "La–Pt": 3.17}, "neighbours": {"La": "8 Pt (4 at 3.17, 2 at 3.38 and 2 at 3.94 Å) and 10 Al (4 at 3.33, 2 at 3.52 and 4 at 3.54 Å)", "Pt": "5 Al (2 at 2.50, 1 at 2.56 and 2 at 2.66 Å), 3 Pt (1 at 3.01 and 2 at 3.36 Å) and 4 La (2 at 3.17, 1 at 3.38 and 1 at 3.94 Å)", "Al1": "4 Pt at 2.56 Å, 4 Al at 2.81 Å and 4 La at 3.52 Å [icosahedron]", "Al2": "4 Pt at 2.66 Å, 4 Al (2 at 2.79 and 2 at 2.81 Å) and 4 La at 3.54 Å", "Al3": "4 Pt at 2.50 Å, 2 Al at 2.79 Å and 4 La at 3.33 Å"}, "lowest_mixture_of_other_formulas": [{"formula": "LaPt3Al5", "space_group": "Pnma", "share_of_atoms": 0.409, "formation_energy_eV_per_atom": -1.117, "structure_is_by_analogy": true}, {"formula": "LaPt2Al2", "space_group": "I4/mmm", "share_of_atoms": 0.341, "formation_energy_eV_per_atom": -1.206, "structure_is_from": "Alexandria"}, {"formula": "La3Pt4Al4", "space_group": "Immm", "share_of_atoms": 0.25, "formation_energy_eV_per_atom": -1.185, "structure_is_from": "Alexandria"}], "energy_above_that_mixture_meV_per_atom": 84}, "structure": {"cell": {"a": 5.57, "b": 9.763, "c": 15.709}, "sites": [["La", "8i", 0, 0, 0.3632], ["Pt", "16m", 0, 0.1541, 0.1317], ["Al", "4a", 0, 0, 0], ["Al", "8e", 0.25, 0.25, 0], ["Al", "8f", 0.25, 0.25, 0.25]], "relaxed_in": "r²SCAN", "before_relaxation": {"source": "a calculated one from the Alexandria database", "space_group": "Fmmm", "cell": {"a": 5.598, "b": 9.773, "c": 15.793}, "sites": [["La", "8i", 0, 0, 0.365], ["Pt", "16m", 0, 0.1544, 0.1317], ["Al", "4a", 0, 0, 0], ["Al", "8e", 0.25, 0.25, 0], ["Al", "8f", 0.25, 0.25, 0.25]]}}, "notes_on_the_results": {"notes": ["DFT reaches this structure both by itself and after a learned potential has taken the relaxation's first steps. No distortion of lower symmetry was looked for, except any that an order of spins or orbitals brings, so the crystal may be unstable against one.", "No lower state came from starting with parallel spins."]}, "run_times": {"relaxation_and_ground_state": ["The learned potential PET-MAD, first guess at the structure, which DFT may not use (11 atoms): 11 s on 4 vCPUs (AMD EPYC).", "Our DFT code, r²SCAN single point, 5 runs (11 atoms): from 6 s (160 k-points, light settings) to 36 s (160 k-points, spin-polarised, light settings) on 4 vCPUs, summing to 95 s.", "Our DFT code, r²SCAN single point (11 atoms, 480 k-points): 9 s on 16 vCPUs (Intel Xeon).", "Our DFT code, r²SCAN relaxation, 2 runs (11 atoms): 6 s (192 k-points, 6 steps) and 11 s (480 k-points, 4 steps) on 16 vCPUs (AMD EPYC).", "Our DFT code, r²SCAN relaxation (11 atoms, 75 k-points, 4 steps): 8 s on 4 vCPUs (AMD EPYC).", "Our DFT code, r²SCAN single point with band energies (11 atoms, 240 k-points, bands at 200 k-points): 14 s on 16 vCPUs (Intel Xeon).", "Our DFT code, r²SCAN single point with density of states (11 atoms, 96 k-points, 768-point k-mesh for the density of states): 11 s on 16 vCPUs (Intel Xeon).", "Our DFT code, r²SCAN+SOC single point with density of states (11 atoms, 96 k-points, 768-point k-mesh for the density of states): 17 s on 16 vCPUs (AMD EPYC).", "Together these used 26 vCPU-minutes."]}}